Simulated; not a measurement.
{"formula": "SrSiN2", "space_group": "P2_1/c", "property": "point defect", "of": {"defect": "interstitial Sr"}, "method": {"name": "HSE06 supercell at one k-point, with the atoms held where r²SCAN left them after a search in PBEsol, and corrected for its size", "program": "VASP 6.6.1, with our DFT code for the band gap and the permittivities, and pydefect 0.10.1 for the correction", "known_error": "This sort of defect wasn't checked systematically, but donors' levels deeper than 0.1 eV were 0.3 eV from measured ones on average, and anion vacancies' 0.5 eV."}, "notes": ["Charges from +2 to 0 were calculated, in a supercell of 64 atoms whose images lie 9.6 Å apart. There, at one mean-value k-point, away from Γ, VASP relaxed eight defect structures with PBEsol, and then, with r²SCAN, the best at each charge that the defect held. A relaxation stops, often at its first step in the second functional, once it is predicted to gain under 4 meV more in the first or 8 meV in the second, and that gain is counted. One that runs out of steps may have up to 50 meV left. The size correction (after Kumagai and Oba) uses a static permittivity of 13.7 to 16.0 by axis.", "Only its likeliest places were calculated, so a lower one may have been missed. Only the nearest neighbours are listed, so longer bonds may be left out.", "The remaining notes are on the crystal's structure and ground state.", "The gap in r²SCAN is typically 20 to 30% too narrow, by our tests."], "caution": "Some of these results are doubtful; see the notes after them.", "structure": {"cell": {"a": 5.995, "b": 7.273, "c": 5.509, "beta": 113.49}, "sites": [["Sr", "4e", 0.1617, 0.0707, 0.3241], ["Si", "4e", 0.3926, 0.6413, 0.4343], ["N", "4e", 0.2819, 0.7274, 0.1188], ["N", "4e", 0.2932, 0.0899, 0.9162]], "relaxed_in": "r²SCAN", "starting_structure": "a measured one from the Crystallography Open Database"}, "values": {"host_band_gap_eV": 4.08, "stable_charges": [2, 1, 0], "further_charges_may_be_stable": true, "transition_levels": [{"charges": "+2/+1", "above_valence_band_eV": 3.1, "below_conduction_band_eV": 0.97}, {"charges": "+1/0", "above_valence_band_eV": 3.63, "below_conduction_band_eV": 0.45}]}, "ground_state": {"method": "r²SCAN", "program": "our DFT code", "energy_above_hull_meV_per_atom": 0, "magnetic_order": "none"}, "notes_on_the_results": {"notes": ["VASP then ran HSE06 on three of the defect's structures and on the perfect cell, with the atoms held. Those are the states that were stable in r²SCAN or might become so, and the hybrid hasn't tested any other charge. The valence-band top is the perfect cell's highest level, moved by r²SCAN's step from its k-point to the true top, and the gap of 4.1 eV is HSE06's by our DFT code.", "As the Fermi level rises through the gap, the defect's charge goes from +2 to +1, then 0. (+2/+1) lies 3.10 eV above the valence-band top and 0.97 eV below the conduction-band bottom. (+1/0) lies 3.63 eV above the valence-band top and 0.45 eV below the conduction-band bottom. No negative state was found to be stable in the gap.", "Counting from the valence-band top, the study from r²SCAN's energies, in the same gap, has (+2/+1) at 3.08 eV; (+1/0) at 3.65 eV.", "At a charge of +2, it has 8 N at 2.55 to 2.93 Å, 2 Sr at 2.70 Å and 6 Si at 2.81 to 3.03 Å, and 2 Sr atoms have moved 0.8 Å away from it. At a charge of +1, with one unpaired electron and 70% of the atoms' spin on two Sr, it has 7 N at 2.45 to 2.93 Å, 2 Sr at 2.64 to 2.94 Å and 4 Si at 2.74 to 2.94 Å, and one Sr atom has moved 1.3 Å away from it. At a charge of 0, it has 6 N at 2.44 to 2.85 Å, 1 Sr at 2.61 Å and 3 Si at 2.77 to 2.90 Å, and one Sr atom has moved 1.3 Å away from it.", "No run was made at a negative charge, since the search stops where PBEsol shows no level of the defect's own for more electrons, so such a state isn't ruled out.", "HSE06 often makes so wide a gap too narrow, by a few tenths of an eV or, in the widest, by over 2 eV, so levels may lie further from one edge or both than is given, and one just inside the true gap may be missed."]}, "run_times": {"this_property": ["Our DFT code, r²SCAN single point (16 atoms, 48 k-points): 7 s on 4 vCPUs (AMD EPYC).", "Our DFT code, HSE06 single point with band energies (16 atoms, 24 k-points, bands at 3 k-points): 47 s on 16 vCPUs (AMD EPYC).", "Our DFT code, r²SCAN single point with band energies (16 atoms, 90 k-points, bands at 4 k-points): 13 s on 4 vCPUs (AMD EPYC).", "Our DFT code, r²SCAN DFPT Γ-point phonons, permittivity and Born charges with their ground state (16 atoms, 48 k-points, further k-points of its own for the field's response): 28 s on 16 vCPUs (AMD EPYC).", "pydefect, finite-size charge corrections, 9 runs: 2 s each on 4 vCPUs (AMD EPYC), summing to 18 s.", "Its runs, timed or not, include those on the perfect crystal, and the semilocal search for the defect's structures."]}}